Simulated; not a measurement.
{"formula": "ScCoNi2Ga4", "space_group": "R-3m", "property": "electric field gradients and quadrupole couplings", "method": {"name": "r²SCAN", "program": "our DFT code", "known_error": "In our tests on 74 crystals, none a known magnet or with a U, 83 quadrupole couplings lay typically 10% from the measured ones, but small ones can be far off, and in four salts with nearly degenerate d orbitals Fe's Mössbauer splittings were mostly 1.6 to 3 times too large."}, "notes": ["The gradients are for atoms at rest. Vzz is the tensor's principal value of largest size. A coupling is the size of eQVzz/h, for the isotope's tabulated quadrupole moment Q (Stone, IAEA, INDC(NDS)-0833, 2021). A site's number counts its element's sites in the structure's order.", "The gradient at Ni is less sure than the known error says. In our repeats of gradients over 0.3 × 10²¹ V/m² that passed our other checks, our DFT code's and VASP's sizes differed by over a quarter at 17 of 48 sites of Ni and 12 of 44 of Ir, against 4% of all others.", "The gradients are those of the magnetic state, whose order, uneven filling of the orbitals or slight distortion can give a site a gradient or an asymmetry that the structure's symmetry forbids. Where it makes a site's atoms differ, the largest is given. An NQR line leaves out the hyperfine field of that order, which would split it.", "The remaining notes are on the crystal's structure and ground state.", "r²SCAN puts the magnetic metals Cr, Fe and Co too low in energy beside many of their compounds, so one that has been made can seem unstable, most of all where that element is among its competing phases.", "r²SCAN can give a metal moments that are too large, or that the real one lacks, and can choose the wrong order."], "caution": "Some of these results are doubtful; see the notes after them.", "structure": {"cell": {"a": 4.009, "c": 24.402}, "sites": [["Sc", "3a", 0, 0, 0], ["Co", "3b", 0, 0, 0.5], ["Ni", "6c", 0, 0, 0.2367], ["Ga", "6c", 0, 0, 0.1308], ["Ga", "6c", 0, 0, 0.399]], "relaxed_in": "r²SCAN", "starting_structure": "a calculated one from the Alexandria database"}, "values": {"sites": {"Sc": {"Vzz_1e21_V_per_m2": 0.43, "asymmetry": 0.0, "isotope": "45Sc", "quadrupole_coupling_size_MHz": 2.31, "highest_NQR_line_MHz": 0.495}, "Co": {"Vzz_1e21_V_per_m2": 0.04}, "Ni": {"Vzz_1e21_V_per_m2": 0.57, "asymmetry": 0.0, "isotope": "61Ni", "quadrupole_coupling_size_MHz": 2.23, "highest_NQR_line_MHz": 1.12}, "Ga1": {"Vzz_1e21_V_per_m2": 5.05, "asymmetry": 0.0, "Vzz_axis": "along c (towards a neighbouring Ni)", "isotope": "69Ga", "quadrupole_coupling_size_MHz": 20.9, "highest_NQR_line_MHz": 10.4}, "Ga2": {"Vzz_1e21_V_per_m2": -0.47, "asymmetry": 0.0, "Vzz_axis": "along c (towards a neighbouring Co)", "isotope": "69Ga", "quadrupole_coupling_size_MHz": 1.95, "highest_NQR_line_MHz": 0.976}}}, "ground_state": {"method": "r²SCAN", "program": "our DFT code", "energy_above_hull_meV_per_atom": 104, "magnetic_order": "ferromagnetic", "kind_of_order_is_decided_in_this_method": false}, "notes_on_the_results": {"notes": ["By Löwdin's projections, Ga1's p orbital along the axis of Vzz holds 0.76 electrons, and the two across it 0.84 each on average; Ga2's p orbital along the axis of Vzz holds 0.86 electrons, and the two across it 0.83 each on average. These counts move charge from anions to cations, so they compare only between sites with like neighbours, and to about 0.03 electron. In our tests an imbalance of under 0.2 electron followed the gradient poorly.", "At Sc, Co and Ni, a coarser mesh of k-points may change the gradient by up to a quarter, or by 0.04 × 10²¹ V/m² where it is small.", "At Co the asymmetry comes out as 0.00, and 59Co's coupling and highest NQR line as 0.402 and 0.086 MHz. Only Vzz is given as a value, and it shows only that the gradient is near zero, since in a metal so small a one may be mostly the k-mesh's noise.", "The remaining notes are on the crystal's structure and ground state.", "The magnetic order is undecided, since the lowest states are too close to rank with confidence."]}, "run_times": {"this_property": ["Our DFT code, r²SCAN single point with electric field gradients, 2 runs (8 atoms, spin-polarised): 62 s (2,048 k-points) and 86 s (4,000 k-points) on 16 vCPUs (Intel Xeon).", "Our DFT code, r²SCAN single point (8 atoms, 1,024 k-points, spin-polarised): 41 s on 16 vCPUs (Intel Xeon).", "Together these used 50 vCPU-minutes."]}}